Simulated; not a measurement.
{"formula": "ScPd2Zn2", "space_group": "R-3m", "property": "relaxed structure and formation energy", "method": {"name": "r²SCAN", "program": "dft", "known_error": "On alloys and other crystals with few anions or none in our tests, it missed measured formation enthalpies by 0.05 eV per atom and volumes by 1.5% on average. Its competing phases and elements may have used any of our builds. Put on one zero, their energies agreed within 0.13 meV per atom in nine of ten, but about one magnetic run in fifty ended in another state."}, "notes": ["A learned potential took the relaxation's first steps, and DFT finished it. No distortion of lower symmetry was looked for, except any that an order of spins or orbitals brings, so the crystal may be unstable against one.", "The hull is built from a list of measured and predicted phases of these elements, in the same method. Most of those were relaxed by a learned potential and then loosely by DFT, which in a few left the potential's cell as it was.", "In our tests the cohesive energies of 22 transition metals missed by 0.4 eV per atom on average, and a compound carries its elements' errors in proportion.", "The states at the Fermi level are averaged over about 0.1 eV.", "The formation energy is relative to hcp Sc (ferromagnetic in r²SCAN, unlike the real metal; the moments lower that metal by about 40 meV per Sc atom), fcc Pd (ferromagnetic in r²SCAN, unlike the real metal; the moments lower that metal by about 10 meV per Pd atom) and hcp Zn.", "Our list of phases has no other structure of this formula, so none was compared."], "caution": "Some of these results are doubtful; see the notes after them.", "values": {"formation_energy_eV_per_atom": -0.633, "energy_above_hull_meV_per_atom": 49, "cohesive_energy_eV_per_atom": 3.67, "band_gap_eV": 0.0, "states_at_fermi_level_per_eV_per_atom": 0.38, "unenhanced_sommerfeld_coefficient_mJ_per_K2_per_mol_of_atoms": 0.89, "density_g_per_cm3": 8.31, "volume_Å3_per_atom": 15.52, "magnetic_order": "none", "dimensions_of_bonding": 3, "is_polar": false, "nearest_neighbours_Å": {"Pd–Zn": 2.66, "Sc–Pd": 2.71}, "neighbours": {"Sc": "6 Pd at 2.71 Å and 8 Zn (2 at 2.89 and 6 at 3.08 Å)", "Pd": "7 Zn (3 at 2.66, 1 at 2.68 and 3 at 3.20 Å), 3 Sc at 2.71 Å and 1 Pd at 2.73 Å [3 more Pd at 3.17 Å]", "Zn": "7 Pd (3 at 2.66, 1 at 2.68 and 3 at 3.20 Å), 3 Zn at 2.79 Å and 4 Sc (1 at 2.89 and 3 at 3.08 Å)"}, "lowest_mixture_of_other_formulas": [{"formula": "ScPdZn", "space_group": "Cmcm", "share_of_atoms": 0.6, "formation_energy_eV_per_atom": -0.739, "structure_is_from": "the Materials Project"}, {"formula": "PdZn", "space_group": "P4/mmm", "share_of_atoms": 0.4, "formation_energy_eV_per_atom": -0.596, "structure_is_from": "the Materials Project"}], "energy_above_that_mixture_meV_per_atom": 49}, "structure": {"cell": {"a": 4.404, "c": 13.863}, "sites": [["Sc", "3a", 0, 0, 0], ["Pd", "6c", 0, 0, 0.4014], ["Zn", "6c", 0, 0, 0.2084]], "relaxed_in": "r²SCAN", "before_relaxation": {"source": "a calculated one from the Alexandria database", "space_group": "R-3m", "cell": {"a": 4.448, "c": 14.007}, "sites": [["Sc", "3a", 0, 0, 0], ["Pd", "6c", 0, 0, 0.4012], ["Zn", "6c", 0, 0, 0.2085]]}}, "notes_on_the_results": {"notes": ["In a separate calculation of its elastic constants at 0 K, a strain lowered the structure's energy, so it came out mechanically unstable. These values are for it undistorted.", "No lower state came from starting with parallel or opposed spins."]}, "run_times": {"relaxation_and_ground_state": ["The learned potential PET-MAD, first guess at the structure, which DFT may not use (5 atoms): 11 s on 4 vCPUs (AMD EPYC).", "r²SCAN single point, 8 runs: from 8 s (5 atoms, 100 k-points, spin-polarised) to 19 s (10 atoms, 256 k-points, spin-polarised, light settings) on 4 vCPUs (Intel Xeon), summing to 97 s.", "r²SCAN single point, 2 runs (10 atoms, spin-polarised, light settings): 10 s (224 k-points) and 14 s (256 k-points) on 16 vCPUs (Intel Xeon).", "r²SCAN relaxation (5 atoms, 675 k-points, 4 steps): 16 s on 4 vCPUs (Intel Xeon).", "r²SCAN single point with band energies (5 atoms, 675 k-points, bands at 292 k-points): 23 s on 4 vCPUs (Intel Xeon).", "Together these used 16 vCPU-minutes."]}}